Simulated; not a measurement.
{"formula": "ScIBr2", "space_group": "C2/m", "property": "band gap", "method": {"name": "HSE06, without phonons or spin–orbit coupling, but for the values that name the coupling", "program": "dft", "known_error": "In our tests on 150 semiconductors to which it gave 1 to 4 eV, HSE06 missed the measured gap by 0.3 eV on average, and was up to about 1 eV too narrow in ionic ones."}, "notes": ["The change that spin–orbit coupling makes to the gap is from HSE06 made self-consistent with it.", "In our tests on 16 gaps under 4 eV, HSE06 with the coupling was 0.2 eV narrower than measured on average, and it can be 1 eV narrower in an ionic crystal.", "Coordinates of k are in the reciprocal axes of the conventional cell."], "values": {"band_gap_eV": 3.5, "gap_type": "indirect", "valence_top_at": "Γ", "conduction_bottom_at": "zone-boundary point k = (0, 1, 0)", "least_direct_gap_eV": 3.75, "least_direct_gap_at": "zone-boundary point k = (0.5, 0.5, −0.5)", "band_gap_with_spin_orbit_eV": 3.24, "least_direct_gap_with_spin_orbit_eV": 3.57}, "structure": {"cell": {"a": 6.696, "b": 12.174, "c": 6.735, "beta": 105.77}, "sites": [["Sc", "4g", 0, 0.1702, 0], ["I", "4i", 0.2294, 0, 0.2605], ["Br", "8j", 0.2412, 0.3197, 0.2346]], "relaxed_in": "r²SCAN+rVV10", "starting_structure": "a calculated one, made by putting other elements into a structure from the Materials Project or the Crystallography Open Database and relaxing it with the learned potential PET-OMat"}, "ground_state": {"method": "r²SCAN+rVV10", "program": "dft", "energy_above_hull_meV_per_atom": 5, "band_gap_eV": 2.72, "band_gap_with_spin_orbit_eV": 2.48, "magnetic_order": "none"}, "run_times": {"this_property": ["HSE06 single point with band energies, 2 runs (8 atoms): 8 s (18 k-points, bands at 2 k-points) and 16 s (36 k-points, bands at 5 k-points) on 16 vCPUs.", "HSE06+SOC single point with band energies (8 atoms, 18 k-points, bands at 2 k-points): 46 s on 16 vCPUs (AMD EPYC).", "Together these used 19 vCPU-minutes."]}}